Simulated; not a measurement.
{"formula": "C22H24O16Pr2", "space_group": "P-1", "property": "band gap", "method": {"name": "HSE06, without phonons or spin–orbit coupling", "program": "our DFT code"}, "notes": ["Real 4f levels can lie within the gap, and absorb light below it.", "Coordinates of k are in the reciprocal axes of the conventional cell.", "The remaining notes are on the crystal's structure and ground state.", "Pr is calculated as trivalent, with its 4f electrons held in the core, so their moment and levels are left out. Its PAW file is pslibrary's, regenerated with an added f projector that was set by agreement with VASP.", "Pr's filled 4f level can really lie above the anions' bands, and narrow the gap greatly. Pr₂O₃'s measured optical gap is 3.9 eV (quoted by Boust et al., arXiv:2110.00400), while in our test HSE06 gave 5.3 with Pr's 4f shell frozen."], "caution": "The crystal's structure or ground state is in some doubt; see the notes after the results.", "values": {"band_gap_eV": 4.59, "gap_type": "indirect", "valence_top_at": "zone-boundary point k = (0, 0.5, −0.5)", "conduction_bottom_at": "zone-boundary point k = (0.5, 0, 0)", "least_direct_gap_eV": 4.68, "least_direct_gap_at": "zone-boundary point k = (0, 0.5, −0.5)"}, "structure": {"cell": {"a": 6.961, "b": 9.905, "c": 10.715, "alpha": 97.22, "beta": 110.5, "gamma": 105.23}, "sites": [["Pr", "2i", 0.2544, 0.4106, 0.0721], ["H", "2i", 0.0371, 0.6658, 0.6965], ["H", "2i", 0.1075, 0.8637, 0.01], ["H", "2i", 0.0336, 0.8644, 0.2906], ["H", "2i", 0.107, 0.3975, 0.5696], ["H", "2i", 0.1452, 0.5868, 0.4386], ["H", "2i", 0.2224, 0.7709, 0.1054], ["H", "2i", 0.1866, 0.831, 0.5276], ["H", "2i", 0.2919, 0.658, 0.6991], ["H", "2i", 0.2438, 0.1193, 0.9252], ["H", "2i", 0.431, 0.2384, 0.9079], ["H", "2i", 0.3621, 0.3194, 0.4451], ["H", "2i", 0.4138, 0.0417, 0.7229], ["C", "2i", 0.0145, 0.4721, 0.5649], ["C", "2i", 0.1053, 0.1249, 0.2148], ["C", "2i", 0.1345, 0.5956, 0.6961], ["C", "2i", 0.1365, 0.9563, 0.3768], ["C", "2i", 0.1737, 0.5367, 0.8221], ["C", "2i", 0.1878, 0.0941, 0.3532], ["C", "2i", 0.2224, 0.9381, 0.5094], ["C", "2i", 0.3205, 0.2123, 0.463], ["C", "2i", 0.3511, 0.0565, 0.6195], ["C", "2i", 0.3982, 0.1948, 0.5963], ["C", "2i", 0.4736, 0.6738, 0.2909], ["O", "2i", 0.075, 0.9523, 0.8774], ["O", "2i", 0.0363, 0.5157, 0.8764], ["O", "2i", 0.0884, 0.7939, 0.0667], ["O", "2i", 0.2264, 0.2376, 0.2016], ["O", "2i", 0.3505, 0.2176, 0.966], ["O", "2i", 0.3425, 0.5016, 0.8727], ["O", "2i", 0.4042, 0.6854, 0.1658], ["O", "2i", 0.4363, 0.5519, 0.3169]], "relaxed_in": "r²SCAN+rVV10", "starting_structure": "a measured one from the Crystallography Open Database"}, "ground_state": {"method": "r²SCAN+rVV10", "program": "our DFT code", "energy_above_hull_meV_per_atom": 113, "band_gap_eV": 3.76, "magnetic_order_without_4f_moments": "none"}, "notes_on_the_results": {"notes": ["The remaining notes are on the crystal's structure and ground state.", "The crystal's relaxation moved far from the starting structure."], "on_the_method": {"known_error": "In our tests on crystals other than halides to which it gave 4 to 6 eV, HSE06 missed 14 measured band gaps by 0.4 eV on average, nearly always too narrow, and 28 edges of absorption by as much, either way."}}, "run_times": {"this_property": ["Our DFT code, HSE06 single point with band energies (64 atoms, 12 k-points, bands at 6 k-points): 5.3 min on 32 vCPUs (AMD EPYC)."]}}